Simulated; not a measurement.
{"formula": "La2Ni3AuGe4", "space_group": "P-4m2", "property": "relaxed structure and formation energy", "method": {"name": "r²SCAN", "program": "dft", "known_error": "On alloys and other crystals with few anions or none in our tests, it missed measured formation enthalpies by 0.05 eV per atom and volumes by 1.5% on average. Its competing phases and elements may have used any of our builds. Put on one zero, their energies agreed within 0.13 meV per atom in nine of ten, but about one magnetic run in fifty ended in another state."}, "notes": ["A learned potential took the relaxation's first steps, and DFT finished it. No distortion of lower symmetry was looked for, except any that an order of spins or orbitals brings, so the crystal may be unstable against one.", "The values with spin–orbit coupling rest on a further run, with no atom moved. All the others leave it out.", "The hull is built from a list of measured and predicted phases of these elements, in the same method. Most of those were relaxed by a learned potential and then loosely by DFT, which in a few left the potential's cell as it was.", "In our tests the cohesive energies of 22 transition metals missed by 0.4 eV per atom on average, and a compound carries its elements' errors in proportion.", "The states at the Fermi level are averaged over about 0.1 eV.", "A label such as Ni1 counts that element's sites, in the structure's order.", "The formation energy is relative to double hcp La, ferromagnetic fcc Ni, fcc Au and diamond Ge.", "Our list of phases has no other structure of this formula, so none was compared."], "values": {"formation_energy_eV_per_atom": -0.693, "energy_above_hull_meV_per_atom": 20, "cohesive_energy_eV_per_atom": 4.77, "band_gap_eV": 0.0, "states_at_fermi_level_per_eV_per_atom": 0.51, "unenhanced_sommerfeld_coefficient_mJ_per_K2_per_mol_of_atoms": 1.2, "density_g_per_cm3": 8.72, "volume_Å3_per_atom": 17.93, "magnetic_order": "none", "formation_energy_with_spin_orbit_eV_per_atom": -0.7, "band_gap_with_spin_orbit_eV": 0.0, "states_at_fermi_level_with_spin_orbit_per_eV_per_atom": 0.51, "dimensions_of_bonding": 3, "is_polar": false, "nearest_neighbours_Å": {"Ni–Ge": 2.39, "Au–Ge": 2.56, "La–Ge": 3.21}, "neighbours": {"La": "8 Ge at 3.21 Å, 6 Ni (4 at 3.27 and 2 at 3.32 Å) and 2 Au at 3.32 Å", "Ni1": "4 Ge at 2.56 Å, 4 Au at 3.01 Å and 4 La at 3.32 Å", "Ni2": "5 Ge (1 at 2.39 and 4 at 2.41 Å) and 4 La at 3.27 Å", "Au": "4 Ge at 2.56 Å, 4 Ni at 3.01 Å and 4 La at 3.32 Å", "Ge1 and Ge2": "4 Ni at 2.41 Å, 4 Ge at 3.01 Å and 4 La at 3.21 Å", "Ge3": "3 Ni (1 at 2.39 and 2 at 2.56 Å), 2 Au at 2.56 Å and 4 La at 3.21 Å"}, "shortest_distances_of_other_pairs_Å": {"Ni–Ni": 3.77}, "lowest_mixture_of_other_formulas": [{"formula": "LaNi2Ge2", "space_group": "I4/mmm", "share_of_atoms": 0.5, "formation_energy_eV_per_atom": -0.701, "structure_is_from": "the Materials Project"}, {"formula": "LaNiAuGe2", "space_group": "P4/nmm", "share_of_atoms": 0.5, "formation_energy_eV_per_atom": -0.725, "structure_is_by_analogy": true}], "energy_above_that_mixture_meV_per_atom": 20}, "structure": {"cell": {"a": 4.254, "c": 9.906}, "sites": [["La", "2g", 0, 0.5, 0.257], ["Ni", "1a", 0, 0, 0], ["Ni", "2g", 0, 0.5, 0.6148], ["Au", "1b", 0.5, 0.5, 0], ["Ge", "1c", 0.5, 0.5, 0.5], ["Ge", "1d", 0, 0, 0.5], ["Ge", "2g", 0, 0.5, 0.8563]], "relaxed_in": "r²SCAN", "before_relaxation": {"source": "a calculated one from the Alexandria database", "space_group": "P-4m2", "cell": {"a": 4.285, "c": 9.953}, "sites": [["La", "2g", 0, 0.5, 0.2565], ["Ni", "1a", 0, 0, 0], ["Ni", "2g", 0, 0.5, 0.6153], ["Au", "1b", 0.5, 0.5, 0], ["Ge", "1c", 0.5, 0.5, 0.5], ["Ge", "1d", 0, 0, 0.5], ["Ge", "2g", 0, 0.5, 0.8556]]}}, "notes_on_the_results": {"notes": ["No lower state came from starting with parallel or opposed spins. The first, coarse run had moments, which died in the relaxation."]}, "run_times": {"relaxation_and_ground_state": ["The learned potential PET-OMat, first guess at the structure, which DFT may not use (10 atoms): 13 s on 4 vCPUs (AMD EPYC).", "r²SCAN single point, 9 runs (10 atoms): from 12 s (256 k-points, light settings) to 30 s (192 k-points, spin-polarised, light settings) on 4 vCPUs (AMD EPYC), summing to 3.0 min.", "r²SCAN single point, 3 runs (20 atoms, spin-polarised, light settings): from 21 s (98 k-points) to 46 s (128 k-points) on 16 vCPUs (AMD EPYC), summing to 89 s.", "r²SCAN relaxation, 3 runs (10 atoms, 4 steps): from 14 s to 21 s (both of those: 216 k-points, spin-polarised) on 16 vCPUs (AMD EPYC), summing to 54 s.", "r²SCAN single point with band energies (10 atoms, 256 k-points, bands at 126 k-points): 12 s on 16 vCPUs (AMD EPYC).", "r²SCAN single point with density of states (10 atoms, 147 k-points, 1,176-point k-mesh for the density of states): 31 s on 4 vCPUs (AMD EPYC).", "r²SCAN+SOC single point with density of states (10 atoms, 147 k-points, 1,176-point k-mesh for the density of states): 37 s on 16 vCPUs (AMD EPYC).", "Together these used 66 vCPU-minutes."]}}